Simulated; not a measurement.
{"formula": "UAuGe", "space_group": "P6_3/mmc", "property": "electric field gradients and quadrupole couplings", "method": {"name": "r²SCAN", "program": "our DFT code", "known_error": "These runs use our DFT code's usual PAW data, as the ground state did."}, "notes": ["The gradients are for atoms at rest. Vzz is the tensor's principal value of largest size. A coupling is the size of eQVzz/h, for the isotope's tabulated quadrupole moment Q (Stone, IAEA, INDC(NDS)-0833, 2021). A site's number counts its element's sites in the structure's order.", "Spin–orbit coupling is left out, which can move the gradients at and beside U and Au. In our tests it moved some heavy elements' by next to nothing, and Bi's in Bi₂Se₃ by over half.", "The gradients are those of the magnetic state, whose order, uneven filling of the orbitals or slight distortion can give a site a gradient or an asymmetry that the structure's symmetry forbids. Where it makes a site's atoms differ, the largest is given. An NQR line leaves out the hyperfine field of that order, which would split it.", "The remaining notes are on the crystal's structure and ground state.", "A partly filled 5f shell has several states in r²SCAN, and a calculation can end in one that is up to 0.1 eV per atom above the lowest, with another gap and another ranking of the magnetic orders. In our tests, r²SCAN's volumes for metals with moments on uranium ran from 4% too small to 7% too large.", "DFT can miss strong correlation in the 5f bands of uranium, so the real states at the Fermi level may be quite different.", "r²SCAN can give a metal moments that are too large, or that the real one lacks, and can choose the wrong order."], "caution": "Some of these results are doubtful; see the notes after them.", "structure": {"cell": {"a": 4.408, "c": 15.803}, "sites": [["U", "2a", 0, 0, 0], ["U", "2b", 0, 0, 0.25], ["Au", "4f", "1/3", "2/3", 0.1407], ["Ge", "4f", "1/3", "2/3", 0.6119]], "relaxed_in": "r²SCAN", "starting_structure": "a measured one from the Crystallography Open Database"}, "values": {"sites": {"U1": {"Vzz_1e21_V_per_m2": null}, "U2": {"Vzz_1e21_V_per_m2": null}, "Au": {"Vzz_1e21_V_per_m2": 18.9, "asymmetry": 0.04, "Vzz_axis": "along c", "isotope": "197Au", "quadrupole_coupling_size_MHz": 249, "highest_NQR_line_MHz": 125}, "Ge": {"Vzz_1e21_V_per_m2": -3.54, "asymmetry": 0.33, "isotope": "73Ge", "quadrupole_coupling_size_MHz": 16.8, "highest_NQR_line_MHz": 2.77}}}, "ground_state": {"method": "r²SCAN", "program": "our DFT code", "energy_above_hull_meV_per_atom": 0, "magnetic_order": "antiferromagnetic"}, "repeats": [{"of": "a calculation of field gradients", "report": ["Where the record gives no value, any figure that this repeat has for it isn't a value either.", "Electric field gradients at Au, by VASP in r²SCAN, for the crystal at rest. Vzz is the tensor's principal value of largest size, in 10²¹ V/m², and η its asymmetry. C_Q is the size of eQVzz/h, for ¹⁹⁷Au, which has spin 3/2 and Q = +547 mb. Every atom is held where it was in our DFT code's calculation of the field gradients.", "Au: Vzz = +18.6 along c and η = 0.05, so ¹⁹⁷Au has C_Q = 246 MHz and its NQR line at 123 MHz. A coarser mesh of k-points changes it by 16%.", "Among this site's atoms, Vzz lies along 2 different directions.", "Vzz at other sites: U1 +2.12, U2 +3.65, Ge −4.14. Vzz at U is unsure, since the f shell may be partly filled, and this calculation can't be relied on for which of its orbitals are filled.", "Spin–orbit coupling is left out, which can move the gradients at and beside U and Au.", "The number of sites follows from the structure, which the repeat holds, so it isn't checked.", "In our repeats of about 150 crystals, VASP's gradients of over 10²¹ V/m² at Os to Hg differed in size from those of our DFT code by a median 19%, and were the larger four times in five."]}], "notes_on_the_results": {"notes": ["In 10²¹ V/m², Vzz comes out as +5.52 (asymmetry 0.57) at U1 and +2.95 (asymmetry 0.45) at U2. That isn't given as a value, since the f shell may be partly filled, and this calculation can't be relied on for which of its orbitals are filled.", "Among the atoms of Au, Vzz lies along 2 different directions.", "The gradient at Au is less sure than the known error says. Those of linear gold(I) were 11 to 38% too small, and those of square-planar gold(III) up to 1.9 mm/s off, most of all where the measured one is near zero.", "At Ge, a coarser mesh of k-points may change the gradient by up to a quarter, or by 0.04 × 10²¹ V/m² where it is small.", "The remaining notes are on the crystal's structure and ground state.", "Learned potentials relaxed some other structures of this formula and put them higher, and DFT didn't calculate them, so one may still be lower.", "The ground state's moments on uranium are the spins alone, without the orbital moments that spin–orbit coupling brings. The real moments on uranium, and their order, may be quite different, and in many such metals they vanish.", "In its magnetic order, a distortion strains the crystal by up to 0.2% and shifts atoms by up to 0.02 Å, which is averaged out in the structure that is given."]}, "run_times": {"this_property": ["Our DFT code, r²SCAN single point with electric field gradients (24 atoms, 360 k-points, spin-polarised): 3.6 min on 16 vCPUs (Intel Xeon).", "Our DFT code, r²SCAN single point with electric field gradients on a coarser k-mesh as a check (24 atoms, 180 k-points, spin-polarised): 4.5 min on 16 vCPUs (Intel Xeon).", "Together these used 2.2 vCPU-hours."]}}